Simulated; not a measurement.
{"material": "amorphous Ga₀.₆Si₀.₄O₁.₇ on GaN", "family": "amorphous insulators on GaN and silicon carbide", "design": {"channel": "GaN", "host": "Ga", "guest": "Si", "share": 0.4, "nitrogen": 0}, "what": "one periodic stack of amorphous Ga₀.₆Si₀.₄O₁.₇ and GaN(0001), with two interfaces", "formula": "Ga148H18N120O89Si19", "method": "Quenched from the melt with the learned potential PET-MAD, and partly relaxed in r²SCAN with the channel's inner planes held. The barriers use this stack's line-up, HSE06 edges for the channel, and dielectric-dependent PBE0 edges for the vibrating glass. The channel is two mirrored halves, whose backs are capped with hydrogen and face each other across a gap.", "check_against_measurements": {"summary": "Barriers for holes were compared with 18 photoemission values from three groups, mostly of simple oxides on GaN. A change of insulator within one group's values was 0.63 eV off, against 1.03 eV for predicting no change, but among the metal oxides alone it was hardly better than predicting no change. Barriers for electrons failed the same check (1.6 eV off, no better than no change), and oxynitrides, the interface's own dipole and the other properties are unchecked.", "properties": {"barrier for holes": {"bar": "missed, with an error in a change of 0.63 eV, where 0.5 was allowed and predicting no change gives 1.03", "least_change_taken_as_resolved": "0.65 eV"}}, "failed": {"barrier for electrons": "an error in a change of 1.63 eV, against a bar of 0.50 and 1.60 for predicting no change"}}, "known_limit": "Against 12 measured cases on GaN and SiC, ten of this method's conduction edges were within about 0.8 eV, as often high as low. MgO's was about 3 eV too low, and that of an oxide of Al and Ti 1.5 eV too high. So a change in the barrier for electrons between insulators was no better than predicting none.", "caveats": ["By our own rule, a cell is partly crystallised if its cations' strongest Bragg peak is over half a perfect crystal's. Glassy ones have 0.15 to 0.4 of it, and some lie between.", "The hybrid's gaps of these glasses can miss those of real films by about 2 eV either way. Silica's is 9.9 eV against a measured 8.9 (Afanas'ev and Stesmans, 2000), and MgO's barriers on GaN are 2.3 eV for holes and 0.1 for electrons, against a measured 1.2 and 2.8 (Supardan and colleagues, 2019)."], "against_photoemission": "This very pair wasn't compared. In the check's Ga₂O₃ on GaN, the insulator's conduction edge over the channel's valence edge is 0.38 eV below one group's measured value, and the barrier for holes is within 0.1 eV of one group's measured value. This design may miss by another amount.", "quench_ps": 14.1, "partly_crystallised": false, "strongest_bragg_peak_of_the_cations": 0.153, "barriers_ev": {"electrons": 1.142, "holes": 2.088}, "r2scan_gap_at_one_k_point_ev": 2.181, "largest_force_left_ev_angstrom": 0.111, "structure_from_learned_potential": {"lattice_angstrom": [[9.567, 5.524, 0.0], [-9.567, 5.524, 0.0], [0.0, 0.0, 48.364]], "sites_fractional": [["Ga", 0.9981, 0.4907, 0.5817], ["Ga", 0.1651, 0.8311, 0.5816], ["Ga", 0.001, 0.9997, 0.5813], ["Ga", 0.1704, 0.3432, 0.579], ["Ga", 0.3292, 0.6578, 0.5823], ["Ga", 0.3414, 0.1693, 0.581], ["Ga", 0.5033, 0.5023, 0.5784], ["Ga", 0.6685, 0.8358, 0.5786], ["Ga", 0.5023, 0.9994, 0.5821], ["Ga", 0.6717, 0.3364, 0.574], ["Ga", 0.8348, 0.6712, 0.58], ["Ga", 0.8331, 0.163, 0.5812], ["N", 0.1632, 0.662, 0.5687], ["N", 0.3353, 0.9989, 0.5685], ["N", 0.1717, 0.1708, 0.5696], ["N", 0.3405, 0.5041, 0.5649], ["N", 0.5006, 0.8347, 0.5673], ["N", 0.5038, 0.3348, 0.5655], ["N", 0.6677, 0.6692, 0.5662], ["N", 0.8365, 0.0003, 0.566], ["N", 0.6666, 0.1663, 0.5671], ["N", 0.8363, 0.5054, 0.5665], ["N", 0.0039, 0.8354, 0.5666], ["N", 0.9954, 0.3268, 0.5661], ["Ga", 0.1664, 0.666, 0.5277], ["Ga", 0.3338, 0.9994, 0.5274], ["Ga", 0.1669, 0.1671, 0.5275], ["Ga", 0.3343, 0.5015, 0.5258], ["Ga", 0.4998, 0.8332, 0.5271], ["Ga", 0.4993, 0.3335, 0.5254], ["Ga", 0.6669, 0.6673, 0.5262], ["Ga", 0.8341, 0.0002, 0.5264], ["Ga", 0.6666, 0.1647, 0.5263], ["Ga", 0.8355, 0.5025, 0.526], ["Ga", 0.0009, 0.834, 0.5267], ["Ga", 0.9988, 0.3323, 0.5265], ["N", 0.0, 0.5, 0.5132], ["N", 0.1667, 0.8333, 0.5132], ["N", 0.0, 0.0, 0.5132], ["N", 0.1667, 0.3333, 0.5132], ["N", 0.3333, 0.6667, 0.5132], ["N", 0.3333, 0.1667, 0.5132], ["N", 0.5, 0.5, 0.5132], ["N", 0.6667, 0.8333, 0.5132], ["N", 0.5, 0.0, 0.5132], ["N", 0.6667, 0.3333, 0.5132], ["N", 0.8333, 0.6667, 0.5132], ["N", 0.8333, 0.1667, 0.5132], ["Ga", 0.0, 0.5, 0.4727], ["Ga", 0.1667, 0.8333, 0.4727], ["Ga", 0.0, 0.0, 0.4727], ["Ga", 0.1667, 0.3333, 0.4727], ["Ga", 0.3333, 0.6667, 0.4727], ["Ga", 0.3333, 0.1667, 0.4727], ["Ga", 0.5, 0.5, 0.4727], ["Ga", 0.6667, 0.8333, 0.4727], ["Ga", 0.5, 0.0, 0.4727], ["Ga", 0.6667, 0.3333, 0.4727], ["Ga", 0.8333, 0.6667, 0.4727], ["Ga", 0.8333, 0.1667, 0.4727], ["N", 0.1667, 0.6667, 0.4595], ["N", 0.3333, 1.0, 0.4595], ["N", 0.1667, 0.1667, 0.4595], ["N", 0.3333, 0.5, 0.4595], ["N", 0.5, 0.8333, 0.4595], ["N", 0.5, 0.3333, 0.4595], ["N", 0.6667, 0.6667, 0.4595], ["N", 0.8333, 1.0, 0.4595], ["N", 0.6667, 0.1667, 0.4595], ["N", 0.8333, 0.5, 0.4595], ["N", 0.0, 0.8333, 0.4595], ["N", 1.0, 0.3333, 0.4595], ["Ga", 0.1667, 0.6667, 0.419], ["Ga", 0.3333, 1.0, 0.419], ["Ga", 0.1667, 0.1667, 0.419], ["Ga", 0.3333, 0.5, 0.419], ["Ga", 0.5, 0.8333, 0.419], ["Ga", 0.5, 0.3333, 0.419], ["Ga", 0.6667, 0.6667, 0.419], ["Ga", 0.8333, 1.0, 0.419], ["Ga", 0.6667, 0.1667, 0.419], ["Ga", 0.8333, 0.5, 0.419], ["Ga", 0.0, 0.8333, 0.419], ["Ga", 1.0, 0.3333, 0.419], ["N", 0.0, 0.5, 0.4058], ["N", 0.1667, 0.8333, 0.4058], ["N", 0.0, 0.0, 0.4058], ["N", 0.1667, 0.3333, 0.4058], ["N", 0.3333, 0.6667, 0.4058], ["N", 0.3333, 0.1667, 0.4058], ["N", 0.5, 0.5, 0.4058], ["N", 0.6667, 0.8333, 0.4058], ["N", 0.5, 0.0, 0.4058], ["N", 0.6667, 0.3333, 0.4058], ["N", 0.8333, 0.6667, 0.4058], ["N", 0.8333, 0.1667, 0.4058], ["Ga", 0.0, 0.5, 0.3653], ["Ga", 0.1667, 0.8333, 0.3653], ["Ga", 0.0, 0.0, 0.3653], ["Ga", 0.1667, 0.3333, 0.3653], ["Ga", 0.3333, 0.6667, 0.3653], ["Ga", 0.3333, 0.1667, 0.3653], ["Ga", 0.5, 0.5, 0.3653], ["Ga", 0.6667, 0.8333, 0.3653], ["Ga", 0.5, 0.0, 0.3653], ["Ga", 0.6667, 0.3333, 0.3653], ["Ga", 0.8333, 0.6667, 0.3653], ["Ga", 0.8333, 0.1667, 0.3653], ["N", 0.1667, 0.6667, 0.3521], ["N", 0.3333, 1.0, 0.3521], ["N", 0.1667, 0.1667, 0.3521], ["N", 0.3333, 0.5, 0.3521], ["N", 0.5, 0.8333, 0.3521], ["N", 0.5, 0.3333, 0.3521], ["N", 0.6667, 0.6667, 0.3521], ["N", 0.8333, 1.0, 0.3521], ["N", 0.6667, 0.1667, 0.3521], ["N", 0.8333, 0.5, 0.3521], ["N", 0.0, 0.8333, 0.3521], ["N", 1.0, 0.3333, 0.3521], ["H", 0.3333, 1.0, 0.331], ["H", 0.1667, 0.1667, 0.331], ["H", 0.3333, 0.5, 0.331], ["H", 0.5, 0.8333, 0.331], ["H", 0.6667, 0.6667, 0.331], ["H", 0.6667, 0.1667, 0.331], ["H", 0.8333, 0.5, 0.331], ["H", 0.0, 0.8333, 0.331], ["H", 1.0, 0.3333, 0.331], ["Ga", 0.9998, 0.5024, 0.9994], ["Ga", 0.1733, 0.8483, 0.0003], ["Ga", 0.9943, 0.994, 0.9997], ["Ga", 0.1629, 0.3288, 0.9989], ["Ga", 0.3373, 0.6661, 0.0002], ["Ga", 0.324, 0.1551, 0.9961], ["Ga", 0.4984, 0.495, 0.0038], ["Ga", 0.6672, 0.8311, 0.0016], ["Ga", 0.5005, 0.9965, 0.0005], ["Ga", 0.6623, 0.3296, 0.0015], ["Ga", 0.8342, 0.6632, 0.0002], ["Ga", 0.8301, 0.1625, 0.0005], ["N", 0.1698, 0.6725, 0.0109], ["N", 0.3413, 0.0051, 0.0148], ["N", 0.1636, 0.1629, 0.0116], ["N", 0.3285, 0.4937, 0.0136], ["N", 0.5012, 0.8302, 0.0142], ["N", 0.4918, 0.3251, 0.0137], ["N", 0.668, 0.6632, 0.0141], ["N", 0.8296, 0.9978, 0.0144], ["N", 0.6653, 0.165, 0.0135], ["N", 0.8329, 0.4973, 0.0132], ["N", 0.9987, 0.8298, 0.0138], ["N", 0.9994, 0.3343, 0.0121], ["Ga", 0.1675, 0.6683, 0.0528], ["Ga", 0.3349, 0.0018, 0.054], ["Ga", 0.1673, 0.1662, 0.0526], ["Ga", 0.3319, 0.4987, 0.0539], ["Ga", 0.5003, 0.8333, 0.054], ["Ga", 0.4979, 0.3306, 0.0537], ["Ga", 0.6676, 0.6668, 0.0543], ["Ga", 0.8331, 0.9999, 0.0541], ["Ga", 0.6662, 0.1659, 0.0537], ["Ga", 0.8334, 0.4999, 0.0537], ["Ga", 1.0, 0.8332, 0.0537], ["Ga", 0.0001, 0.3334, 0.0531], ["N", 0.0, 0.5, 0.0669], ["N", 0.1667, 0.8333, 0.0669], ["N", 0.0, 0.0, 0.0669], ["N", 0.1667, 0.3333, 0.0669], ["N", 0.3333, 0.6667, 0.0669], ["N", 0.3333, 0.1667, 0.0669], ["N", 0.5, 0.5, 0.0669], ["N", 0.6667, 0.8333, 0.0669], ["N", 0.5, 0.0, 0.0669], ["N", 0.6667, 0.3333, 0.0669], ["N", 0.8333, 0.6667, 0.0669], ["N", 0.8333, 0.1667, 0.0669], ["Ga", 0.0, 0.5, 0.1074], ["Ga", 0.1667, 0.8333, 0.1074], ["Ga", 0.0, 0.0, 0.1074], ["Ga", 0.1667, 0.3333, 0.1074], ["Ga", 0.3333, 0.6667, 0.1074], ["Ga", 0.3333, 0.1667, 0.1074], ["Ga", 0.5, 0.5, 0.1074], ["Ga", 0.6667, 0.8333, 0.1074], ["Ga", 0.5, 0.0, 0.1074], ["Ga", 0.6667, 0.3333, 0.1074], ["Ga", 0.8333, 0.6667, 0.1074], ["Ga", 0.8333, 0.1667, 0.1074], ["N", 0.1667, 0.6667, 0.1206], ["N", 0.3333, 1.0, 0.1206], ["N", 0.1667, 0.1667, 0.1206], ["N", 0.3333, 0.5, 0.1206], ["N", 0.5, 0.8333, 0.1206], ["N", 0.5, 0.3333, 0.1206], ["N", 0.6667, 0.6667, 0.1206], ["N", 0.8333, 1.0, 0.1206], ["N", 0.6667, 0.1667, 0.1206], ["N", 0.8333, 0.5, 0.1206], ["N", 0.0, 0.8333, 0.1206], ["N", 1.0, 0.3333, 0.1206], ["Ga", 0.1667, 0.6667, 0.1611], ["Ga", 0.3333, 1.0, 0.1611], ["Ga", 0.1667, 0.1667, 0.1611], ["Ga", 0.3333, 0.5, 0.1611], ["Ga", 0.5, 0.8333, 0.1611], ["Ga", 0.5, 0.3333, 0.1611], ["Ga", 0.6667, 0.6667, 0.1611], ["Ga", 0.8333, 1.0, 0.1611], ["Ga", 0.6667, 0.1667, 0.1611], ["Ga", 0.8333, 0.5, 0.1611], ["Ga", 0.0, 0.8333, 0.1611], ["Ga", 1.0, 0.3333, 0.1611], ["N", 0.0, 0.5, 0.1743], ["N", 0.1667, 0.8333, 0.1743], ["N", 0.0, 0.0, 0.1743], ["N", 0.1667, 0.3333, 0.1743], ["N", 0.3333, 0.6667, 0.1743], ["N", 0.3333, 0.1667, 0.1743], ["N", 0.5, 0.5, 0.1743], ["N", 0.6667, 0.8333, 0.1743], ["N", 0.5, 0.0, 0.1743], ["N", 0.6667, 0.3333, 0.1743], ["N", 0.8333, 0.6667, 0.1743], ["N", 0.8333, 0.1667, 0.1743], ["Ga", 0.0, 0.5, 0.2148], ["Ga", 0.1667, 0.8333, 0.2148], ["Ga", 0.0, 0.0, 0.2148], ["Ga", 0.1667, 0.3333, 0.2148], ["Ga", 0.3333, 0.6667, 0.2148], ["Ga", 0.3333, 0.1667, 0.2148], ["Ga", 0.5, 0.5, 0.2148], ["Ga", 0.6667, 0.8333, 0.2148], ["Ga", 0.5, 0.0, 0.2148], ["Ga", 0.6667, 0.3333, 0.2148], ["Ga", 0.8333, 0.6667, 0.2148], ["Ga", 0.8333, 0.1667, 0.2148], ["N", 0.1667, 0.6667, 0.228], ["N", 0.3333, 1.0, 0.228], ["N", 0.1667, 0.1667, 0.228], ["N", 0.3333, 0.5, 0.228], ["N", 0.5, 0.8333, 0.228], ["N", 0.5, 0.3333, 0.228], ["N", 0.6667, 0.6667, 0.228], ["N", 0.8333, 1.0, 0.228], ["N", 0.6667, 0.1667, 0.228], ["N", 0.8333, 0.5, 0.228], ["N", 0.0, 0.8333, 0.228], ["N", 1.0, 0.3333, 0.228], ["H", 0.3333, 1.0, 0.2491], ["H", 0.1667, 0.1667, 0.2491], ["H", 0.3333, 0.5, 0.2491], ["H", 0.5, 0.8333, 0.2491], ["H", 0.6667, 0.6667, 0.2491], ["H", 0.6667, 0.1667, 0.2491], ["H", 0.8333, 0.5, 0.2491], ["H", 0.0, 0.8333, 0.2491], ["H", 1.0, 0.3333, 0.2491], ["O", 0.5527, 0.8679, 0.6574], ["O", 0.9257, 0.5511, 0.7921], ["Ga", 0.4619, 0.4066, 0.8442], ["Si", 0.2177, 0.4633, 0.8847], ["O", 0.6093, 0.5081, 0.8656], ["O", 0.6961, 0.8568, 0.6186], ["O", 0.597, 0.9378, 0.7264], ["O", 0.5479, 0.3656, 0.6594], ["Si", 0.2964, 0.2887, 0.7355], ["O", 0.0932, 0.7953, 0.9292], ["O", 0.3039, 0.7508, 0.7258], ["Si", 0.525, 0.3669, 0.9492], ["O", 0.2392, 0.3573, 0.9048], ["O", 0.1815, 0.4511, 0.6089], ["O", 0.8278, 0.4004, 0.667], ["O", 0.9589, 0.5644, 0.7187], ["O", 0.3452, 0.629, 0.879], ["O", 0.5574, 0.1098, 0.68], ["O", 0.9423, 0.3069, 0.8051], ["O", 0.31, 0.8363, 0.6588], ["Ga", 0.5453, 0.5431, 0.7749], ["O", 0.147, 0.0628, 0.9227], ["Ga", 0.5696, 0.287, 0.7494], ["O", 0.5461, 0.3793, 0.9171], ["Ga", 0.4241, 0.9324, 0.74], ["O", 0.0484, 0.1117, 0.6806], ["O", 0.0804, 0.841, 0.6723], ["Si", 0.8332, 0.8347, 0.6297], ["O", 0.003, 0.5131, 0.9602], ["O", 0.2892, 0.3184, 0.6478], ["O", 0.813, 0.7927, 0.9098], ["O", 0.3616, 0.2531, 0.9586], ["Si", 0.9551, 0.4532, 0.6463], ["Si", 0.7837, 0.9031, 0.8933], ["O", 0.6237, 0.1105, 0.9232], ["O", 0.8075, 0.1531, 0.9636], ["O", 0.9006, 0.2805, 0.9184], ["O", 0.9005, 0.9965, 0.8708], ["O", 0.6324, 0.1029, 0.8213], ["O", 0.2981, 0.4265, 0.8522], ["O", 0.8654, 0.5202, 0.906], ["O", 0.4515, 0.106, 0.7386], ["O", 0.3208, 0.9307, 0.8209], ["O", 0.149, 0.8671, 0.7464], ["Ga", 0.4299, 0.0343, 0.6499], ["Ga", 0.7699, 0.1679, 0.7931], ["O", 0.1077, 0.9693, 0.8497], ["O", 0.0743, 0.6161, 0.6496], ["Ga", 0.6737, 0.0604, 0.6974], ["O", 0.4712, 0.9489, 0.9643], ["O", 0.5062, 0.6415, 0.9188], ["Ga", 0.6055, 0.8432, 0.759], ["O", 0.3573, 0.2832, 0.7048], ["Si", 0.3955, 0.7494, 0.6494], ["Ga", 0.1115, 0.6929, 0.7352], ["Si", 0.7621, 0.4428, 0.7898], ["O", 0.9882, 0.9449, 0.7741], ["Ga", 0.298, 0.5828, 0.741], ["Si", 0.1937, 0.9578, 0.9358], ["O", 0.5405, 0.0217, 0.6216], ["Ga", 0.3719, 0.59, 0.8263], ["O", 0.3354, 0.6029, 0.6656], ["Ga", 0.4704, 0.9169, 0.8126], ["O", 0.9719, 0.9737, 0.6186], ["O", 0.1642, 0.8514, 0.6192], ["O", 0.8166, 0.8281, 0.6626], ["O", 0.1248, 0.51, 0.9081], ["Ga", 0.0492, 0.4905, 0.7902], ["Ga", 0.8359, 0.8268, 0.9463], ["Si", 0.1417, 0.7836, 0.6494], ["Ga", 0.0885, 0.3312, 0.831], ["O", 0.8185, 0.6943, 0.6167], ["O", 0.3739, 0.726, 0.617], ["Ga", 0.9521, 0.6245, 0.9374], ["O", 0.7897, 0.0077, 0.9179], ["O", 0.7837, 0.019, 0.7795], ["Si", 0.4723, 0.9776, 0.9318], ["Ga", 0.234, 0.1856, 0.6756], ["O", 0.4477, 0.8433, 0.9139], ["Ga", 0.6264, 0.2471, 0.8407], ["O", 0.4899, 0.4799, 0.6157], ["O", 0.9538, 0.904, 0.7213], ["O", 0.5239, 0.5118, 0.9629], ["O", 0.1411, 0.3206, 0.9592], ["O", 0.1464, 0.5737, 0.7595], ["O", 0.0618, 0.3931, 0.8654], ["Ga", 0.511, 0.2501, 0.6892], ["Si", 0.4803, 0.7386, 0.8966], ["O", 0.1899, 0.5037, 0.813], ["Si", 0.4455, 0.3455, 0.6346], ["O", 0.7072, 0.7688, 0.7765], ["O", 0.6528, 0.7843, 0.9629], ["Ga", 0.9658, 0.9029, 0.6845], ["O", 0.9501, 0.9814, 0.964], ["O", 0.9067, 0.4247, 0.6147], ["O", 0.6832, 0.3984, 0.8189], ["O", 0.799, 0.1209, 0.6175], ["O", 0.4869, 0.9013, 0.7746], ["O", 0.469, 0.5033, 0.8106], ["Si", 0.0708, 0.9593, 0.7451], ["Ga", 0.8367, 0.4, 0.7045], ["Si", 0.9885, 0.0094, 0.843], ["O", 0.6806, 0.4925, 0.7688], ["O", 0.721, 0.2895, 0.7734], ["O", 0.3332, 0.0986, 0.6705], ["O", 0.18, 0.1287, 0.743], ["O", 0.6264, 0.8267, 0.8801], ["O", 0.7727, 0.0567, 0.6658], ["Ga", 0.2322, 0.4522, 0.644], ["O", 0.2048, 0.9719, 0.9702], ["Ga", 0.9237, 0.4012, 0.8887], ["O", 0.6535, 0.3483, 0.7153], ["Si", 0.7755, 0.133, 0.9315], ["Si", 0.5075, 0.6477, 0.9515], ["Ga", 0.2139, 0.2396, 0.9333], ["Si", 0.8438, 0.9107, 0.7884], ["Si", 0.6783, 0.9904, 0.6356], ["O", 0.6392, 0.3438, 0.9646], ["O", 0.8443, 0.6699, 0.9611], ["O", 0.2376, 0.3965, 0.7347], ["O", 0.4747, 0.6434, 0.755], ["Ga", 0.6826, 0.4455, 0.8906], ["O", 0.4063, 0.2008, 0.6175], ["O", 0.0428, 0.3686, 0.658], ["O", 0.3509, 0.0114, 0.9238], ["Ga", 0.0629, 0.409, 0.9399], ["O", 0.8675, 0.907, 0.8211], ["O", 0.8475, 0.2276, 0.7069], ["O", 0.4815, 0.7725, 0.8263], ["Ga", 0.9444, 0.202, 0.6769], ["O", 0.4368, 0.2192, 0.8449], ["O", 0.0718, 0.164, 0.8302], ["O", 0.7362, 0.3199, 0.8723], ["O", 0.4329, 0.3483, 0.7565], ["Ga", 0.2819, 0.0447, 0.8381], ["O", 0.37, 0.6379, 0.9642]]}, "structure_after_r2scan": {"lattice_angstrom": [[9.567, 5.524, 0.0], [-9.567, 5.524, 0.0], [0.0, 0.0, 48.364]], "sites_fractional": [["Ga", 0.9966, 0.4901, 0.5817], ["Ga", 0.1643, 0.8308, 0.5816], ["Ga", 1.0, 0.9992, 0.5813], ["Ga", 0.169, 0.3422, 0.579], ["Ga", 0.3303, 0.6604, 0.5817], ["Ga", 0.3407, 0.1698, 0.5809], ["Ga", 0.5016, 0.5016, 0.5786], ["Ga", 0.6679, 0.8356, 0.5786], ["Ga", 0.5021, 0.0006, 0.5821], ["Ga", 0.6715, 0.3366, 0.5745], ["Ga", 0.834, 0.6711, 0.5798], ["Ga", 0.8322, 0.1626, 0.5813], ["N", 0.163, 0.662, 0.5688], ["N", 0.3349, 0.9991, 0.5686], ["N", 0.1706, 0.1701, 0.5694], ["N", 0.3392, 0.5044, 0.5651], ["N", 0.5006, 0.8358, 0.5674], ["N", 0.5037, 0.3351, 0.5655], ["N", 0.6663, 0.6688, 0.5662], ["N", 0.8358, 0.0, 0.566], ["N", 0.6661, 0.1666, 0.5672], ["N", 0.836, 0.5055, 0.5666], ["N", 0.0035, 0.8356, 0.5667], ["N", 0.9944, 0.3267, 0.5661], ["Ga", 0.1661, 0.6659, 0.5277], ["Ga", 0.3337, 0.9994, 0.5275], ["Ga", 0.1667, 0.167, 0.5275], ["Ga", 0.3343, 0.5015, 0.5259], ["Ga", 0.5, 0.8336, 0.5271], ["Ga", 0.4995, 0.3337, 0.5255], ["Ga", 0.6667, 0.6672, 0.5263], ["Ga", 0.8341, 0.0003, 0.5265], ["Ga", 0.6666, 0.165, 0.5264], ["Ga", 0.8353, 0.5025, 0.5261], ["Ga", 0.0008, 0.834, 0.5268], ["Ga", 0.9986, 0.3322, 0.5265], ["N", 0.0, 0.5, 0.5132], ["N", 0.1667, 0.8333, 0.5132], ["N", 0.0, 0.0, 0.5132], ["N", 0.1667, 0.3333, 0.5132], ["N", 0.3333, 0.6667, 0.5132], ["N", 0.3333, 0.1667, 0.5132], ["N", 0.5, 0.5, 0.5132], ["N", 0.6667, 0.8333, 0.5132], ["N", 0.5, 0.0, 0.5132], ["N", 0.6667, 0.3333, 0.5132], ["N", 0.8333, 0.6667, 0.5132], ["N", 0.8333, 0.1667, 0.5132], ["Ga", 0.0, 0.5, 0.4727], ["Ga", 0.1667, 0.8333, 0.4727], ["Ga", 0.0, 0.0, 0.4727], ["Ga", 0.1667, 0.3333, 0.4727], ["Ga", 0.3333, 0.6667, 0.4727], ["Ga", 0.3333, 0.1667, 0.4727], ["Ga", 0.5, 0.5, 0.4727], ["Ga", 0.6667, 0.8333, 0.4727], ["Ga", 0.5, 0.0, 0.4727], ["Ga", 0.6667, 0.3333, 0.4727], ["Ga", 0.8333, 0.6667, 0.4727], ["Ga", 0.8333, 0.1667, 0.4727], ["N", 0.1667, 0.6667, 0.4595], ["N", 0.3333, 1.0, 0.4595], ["N", 0.1667, 0.1667, 0.4595], ["N", 0.3333, 0.5, 0.4595], ["N", 0.5, 0.8333, 0.4595], ["N", 0.5, 0.3333, 0.4595], ["N", 0.6667, 0.6667, 0.4595], ["N", 0.8333, 1.0, 0.4595], ["N", 0.6667, 0.1667, 0.4595], ["N", 0.8333, 0.5, 0.4595], ["N", 0.0, 0.8333, 0.4595], ["N", 1.0, 0.3333, 0.4595], ["Ga", 0.1667, 0.6667, 0.419], ["Ga", 0.3333, 1.0, 0.419], ["Ga", 0.1667, 0.1667, 0.419], ["Ga", 0.3333, 0.5, 0.419], ["Ga", 0.5, 0.8333, 0.419], ["Ga", 0.5, 0.3333, 0.419], ["Ga", 0.6667, 0.6667, 0.419], ["Ga", 0.8333, 1.0, 0.419], ["Ga", 0.6667, 0.1667, 0.419], ["Ga", 0.8333, 0.5, 0.419], ["Ga", 0.0, 0.8333, 0.419], ["Ga", 1.0, 0.3333, 0.419], ["N", 0.0, 0.5, 0.4058], ["N", 0.1667, 0.8333, 0.4058], ["N", 0.0, 0.0, 0.4058], ["N", 0.1667, 0.3333, 0.4058], ["N", 0.3333, 0.6667, 0.4058], ["N", 0.3333, 0.1667, 0.4058], ["N", 0.5, 0.5, 0.4058], ["N", 0.6667, 0.8333, 0.4058], ["N", 0.5, 0.0, 0.4058], ["N", 0.6667, 0.3333, 0.4058], ["N", 0.8333, 0.6667, 0.4058], ["N", 0.8333, 0.1667, 0.4058], ["Ga", 0.0, 0.5, 0.3653], ["Ga", 0.1667, 0.8333, 0.3653], ["Ga", 0.0, 0.0, 0.3653], ["Ga", 0.1667, 0.3333, 0.3653], ["Ga", 0.3333, 0.6667, 0.3653], ["Ga", 0.3333, 0.1667, 0.3653], ["Ga", 0.5, 0.5, 0.3653], ["Ga", 0.6667, 0.8333, 0.3653], ["Ga", 0.5, 0.0, 0.3653], ["Ga", 0.6667, 0.3333, 0.3653], ["Ga", 0.8333, 0.6667, 0.3653], ["Ga", 0.8333, 0.1667, 0.3653], ["N", 0.1667, 0.6667, 0.3521], ["N", 0.3333, 1.0, 0.3521], ["N", 0.1667, 0.1667, 0.3521], ["N", 0.3333, 0.5, 0.3521], ["N", 0.5, 0.8333, 0.3521], ["N", 0.5, 0.3333, 0.3521], ["N", 0.6667, 0.6667, 0.3521], ["N", 0.8333, 1.0, 0.3521], ["N", 0.6667, 0.1667, 0.3521], ["N", 0.8333, 0.5, 0.3521], ["N", 0.0, 0.8333, 0.3521], ["N", 1.0, 0.3333, 0.3521], ["H", 0.3333, 1.0, 0.331], ["H", 0.1667, 0.1667, 0.331], ["H", 0.3333, 0.5, 0.331], ["H", 0.5, 0.8333, 0.331], ["H", 0.6667, 0.6667, 0.331], ["H", 0.6667, 0.1667, 0.331], ["H", 0.8333, 0.5, 0.331], ["H", 0.0, 0.8333, 0.331], ["H", 1.0, 0.3333, 0.331], ["Ga", 0.9995, 0.5027, 0.9994], ["Ga", 0.1732, 0.849, 0.0001], ["Ga", 0.9938, 0.9945, 0.9995], ["Ga", 0.1628, 0.3294, 0.9989], ["Ga", 0.3368, 0.6666, 0.0001], ["Ga", 0.324, 0.1562, 0.9964], ["Ga", 0.4984, 0.4958, 0.0037], ["Ga", 0.6668, 0.8318, 0.0015], ["Ga", 0.4996, 0.9967, 0.0003], ["Ga", 0.6621, 0.3303, 0.0013], ["Ga", 0.8343, 0.664, 0.0001], ["Ga", 0.8294, 0.1631, 0.0004], ["N", 0.1697, 0.673, 0.0108], ["N", 0.3409, 0.0058, 0.0147], ["N", 0.1633, 0.1633, 0.0115], ["N", 0.3287, 0.4944, 0.0136], ["N", 0.5011, 0.8308, 0.014], ["N", 0.4919, 0.3262, 0.0137], ["N", 0.6681, 0.6641, 0.014], ["N", 0.8295, 0.9986, 0.0142], ["N", 0.6646, 0.1654, 0.0134], ["N", 0.8329, 0.498, 0.0131], ["N", 0.9988, 0.8305, 0.0137], ["N", 0.9992, 0.3348, 0.0121], ["Ga", 0.1673, 0.6684, 0.0528], ["Ga", 0.335, 0.0018, 0.054], ["Ga", 0.1671, 0.1663, 0.0527], ["Ga", 0.3319, 0.4988, 0.0539], ["Ga", 0.5004, 0.8335, 0.054], ["Ga", 0.498, 0.3308, 0.0537], ["Ga", 0.6678, 0.667, 0.0542], ["Ga", 0.833, 0.9999, 0.054], ["Ga", 0.666, 0.166, 0.0536], ["Ga", 0.8334, 0.5, 0.0536], ["Ga", 0.9999, 0.8332, 0.0537], ["Ga", 0.0, 0.3335, 0.0531], ["N", 0.0, 0.5, 0.0669], ["N", 0.1667, 0.8333, 0.0669], ["N", 0.0, 0.0, 0.0669], ["N", 0.1667, 0.3333, 0.0669], ["N", 0.3333, 0.6667, 0.0669], ["N", 0.3333, 0.1667, 0.0669], ["N", 0.5, 0.5, 0.0669], ["N", 0.6667, 0.8333, 0.0669], ["N", 0.5, 0.0, 0.0669], ["N", 0.6667, 0.3333, 0.0669], ["N", 0.8333, 0.6667, 0.0669], ["N", 0.8333, 0.1667, 0.0669], ["Ga", 0.0, 0.5, 0.1074], ["Ga", 0.1667, 0.8333, 0.1074], ["Ga", 0.0, 0.0, 0.1074], ["Ga", 0.1667, 0.3333, 0.1074], ["Ga", 0.3333, 0.6667, 0.1074], ["Ga", 0.3333, 0.1667, 0.1074], ["Ga", 0.5, 0.5, 0.1074], ["Ga", 0.6667, 0.8333, 0.1074], ["Ga", 0.5, 0.0, 0.1074], ["Ga", 0.6667, 0.3333, 0.1074], ["Ga", 0.8333, 0.6667, 0.1074], ["Ga", 0.8333, 0.1667, 0.1074], ["N", 0.1667, 0.6667, 0.1206], ["N", 0.3333, 1.0, 0.1206], ["N", 0.1667, 0.1667, 0.1206], ["N", 0.3333, 0.5, 0.1206], ["N", 0.5, 0.8333, 0.1206], ["N", 0.5, 0.3333, 0.1206], ["N", 0.6667, 0.6667, 0.1206], ["N", 0.8333, 1.0, 0.1206], ["N", 0.6667, 0.1667, 0.1206], ["N", 0.8333, 0.5, 0.1206], ["N", 0.0, 0.8333, 0.1206], ["N", 1.0, 0.3333, 0.1206], ["Ga", 0.1667, 0.6667, 0.1611], ["Ga", 0.3333, 1.0, 0.1611], ["Ga", 0.1667, 0.1667, 0.1611], ["Ga", 0.3333, 0.5, 0.1611], ["Ga", 0.5, 0.8333, 0.1611], ["Ga", 0.5, 0.3333, 0.1611], ["Ga", 0.6667, 0.6667, 0.1611], ["Ga", 0.8333, 1.0, 0.1611], ["Ga", 0.6667, 0.1667, 0.1611], ["Ga", 0.8333, 0.5, 0.1611], ["Ga", 0.0, 0.8333, 0.1611], ["Ga", 1.0, 0.3333, 0.1611], ["N", 0.0, 0.5, 0.1743], ["N", 0.1667, 0.8333, 0.1743], ["N", 0.0, 0.0, 0.1743], ["N", 0.1667, 0.3333, 0.1743], ["N", 0.3333, 0.6667, 0.1743], ["N", 0.3333, 0.1667, 0.1743], ["N", 0.5, 0.5, 0.1743], ["N", 0.6667, 0.8333, 0.1743], ["N", 0.5, 0.0, 0.1743], ["N", 0.6667, 0.3333, 0.1743], ["N", 0.8333, 0.6667, 0.1743], ["N", 0.8333, 0.1667, 0.1743], ["Ga", 0.0, 0.5, 0.2148], ["Ga", 0.1667, 0.8333, 0.2148], ["Ga", 0.0, 0.0, 0.2148], ["Ga", 0.1667, 0.3333, 0.2148], ["Ga", 0.3333, 0.6667, 0.2148], ["Ga", 0.3333, 0.1667, 0.2148], ["Ga", 0.5, 0.5, 0.2148], ["Ga", 0.6667, 0.8333, 0.2148], ["Ga", 0.5, 0.0, 0.2148], ["Ga", 0.6667, 0.3333, 0.2148], ["Ga", 0.8333, 0.6667, 0.2148], ["Ga", 0.8333, 0.1667, 0.2148], ["N", 0.1667, 0.6667, 0.228], ["N", 0.3333, 1.0, 0.228], ["N", 0.1667, 0.1667, 0.228], ["N", 0.3333, 0.5, 0.228], ["N", 0.5, 0.8333, 0.228], ["N", 0.5, 0.3333, 0.228], ["N", 0.6667, 0.6667, 0.228], ["N", 0.8333, 1.0, 0.228], ["N", 0.6667, 0.1667, 0.228], ["N", 0.8333, 0.5, 0.228], ["N", 0.0, 0.8333, 0.228], ["N", 1.0, 0.3333, 0.228], ["H", 0.3333, 1.0, 0.2491], ["H", 0.1667, 0.1667, 0.2491], ["H", 0.3333, 0.5, 0.2491], ["H", 0.5, 0.8333, 0.2491], ["H", 0.6667, 0.6667, 0.2491], ["H", 0.6667, 0.1667, 0.2491], ["H", 0.8333, 0.5, 0.2491], ["H", 0.0, 0.8333, 0.2491], ["H", 1.0, 0.3333, 0.2491], ["O", 0.5483, 0.8645, 0.6575], ["O", 0.9206, 0.5489, 0.7925], ["Ga", 0.4598, 0.405, 0.8448], ["Si", 0.2163, 0.4623, 0.8848], ["O", 0.6092, 0.5083, 0.8655], ["O", 0.6933, 0.8557, 0.6186], ["O", 0.5923, 0.9337, 0.7271], ["O", 0.5453, 0.3644, 0.6596], ["Si", 0.2919, 0.2854, 0.7357], ["O", 0.0913, 0.7956, 0.9283], ["O", 0.2992, 0.7478, 0.727], ["Si", 0.5241, 0.3676, 0.9492], ["O", 0.2369, 0.356, 0.9049], ["O", 0.1754, 0.4404, 0.6096], ["O", 0.8235, 0.3964, 0.6673], ["O", 0.9561, 0.5626, 0.7185], ["O", 0.3436, 0.6288, 0.8789], ["O", 0.5543, 0.1066, 0.6809], ["O", 0.9382, 0.3062, 0.8062], ["O", 0.306, 0.8315, 0.659], ["Ga", 0.5377, 0.5364, 0.7752], ["O", 0.1474, 0.0635, 0.9223], ["Ga", 0.5654, 0.2838, 0.7498], ["O", 0.5451, 0.3796, 0.917], ["Ga", 0.4204, 0.9299, 0.7409], ["O", 0.0446, 0.1078, 0.6806], ["O", 0.0777, 0.839, 0.6723], ["Si", 0.8303, 0.8337, 0.6298], ["O", 0.0026, 0.5136, 0.9601], ["O", 0.2872, 0.3169, 0.6485], ["O", 0.8118, 0.7937, 0.9095], ["O", 0.3609, 0.2534, 0.9585], ["Si", 0.9514, 0.4497, 0.6466], ["Si", 0.7816, 0.904, 0.8934], ["O", 0.6223, 0.111, 0.9229], ["O", 0.8072, 0.1545, 0.9635], ["O", 0.8994, 0.2811, 0.9183], ["O", 0.8974, 0.9987, 0.8708], ["O", 0.6291, 0.1008, 0.8219], ["O", 0.2946, 0.424, 0.8528], ["O", 0.8653, 0.5223, 0.906], ["O", 0.4467, 0.1027, 0.7396], ["O", 0.3213, 0.9276, 0.8242], ["O", 0.1429, 0.8635, 0.7471], ["Ga", 0.4279, 0.0283, 0.6511], ["Ga", 0.767, 0.1674, 0.794], ["O", 0.102, 0.9653, 0.8502], ["O", 0.0709, 0.6125, 0.65], ["Ga", 0.671, 0.0572, 0.6981], ["O", 0.4704, 0.9501, 0.9641], ["O", 0.5043, 0.6406, 0.9187], ["Ga", 0.5983, 0.8383, 0.7599], ["O", 0.353, 0.279, 0.705], ["Si", 0.3916, 0.7444, 0.6496], ["Ga", 0.1063, 0.6896, 0.736], ["Si", 0.7572, 0.4399, 0.7902], ["O", 0.9832, 0.9442, 0.7743], ["Ga", 0.2915, 0.5783, 0.7418], ["Si", 0.1928, 0.9576, 0.9355], ["O", 0.5367, 0.0184, 0.6219], ["Ga", 0.3692, 0.587, 0.8269], ["O", 0.3317, 0.599, 0.666], ["Ga", 0.4692, 0.9149, 0.8138], ["O", 0.9691, 0.9727, 0.6186], ["O", 0.161, 0.8465, 0.6192], ["O", 0.8132, 0.826, 0.6627], ["O", 0.1243, 0.5101, 0.9081], ["Ga", 0.0453, 0.4897, 0.7913], ["Ga", 0.8346, 0.8265, 0.9461], ["Si", 0.1382, 0.7799, 0.6495], ["Ga", 0.086, 0.329, 0.8314], ["O", 0.8159, 0.6938, 0.6165], ["O", 0.3687, 0.7191, 0.6172], ["Ga", 0.9521, 0.6252, 0.9375], ["O", 0.7877, 0.0082, 0.9179], ["O", 0.7801, 0.0188, 0.7804], ["Si", 0.4712, 0.978, 0.9316], ["Ga", 0.2306, 0.1814, 0.6757], ["O", 0.446, 0.8431, 0.9137], ["Ga", 0.6222, 0.2446, 0.8414], ["O", 0.4871, 0.4794, 0.6159], ["O", 0.9502, 0.901, 0.7214], ["O", 0.5231, 0.5121, 0.9628], ["O", 0.1404, 0.3209, 0.9593], ["O", 0.1377, 0.5664, 0.7598], ["O", 0.0602, 0.3926, 0.8656], ["Ga", 0.508, 0.2486, 0.6893], ["Si", 0.4786, 0.7379, 0.8967], ["O", 0.1882, 0.5017, 0.8132], ["Si", 0.4426, 0.3452, 0.6349], ["O", 0.7037, 0.768, 0.7768], ["O", 0.6519, 0.7849, 0.9627], ["Ga", 0.9621, 0.8996, 0.6846], ["O", 0.9518, 0.9809, 0.9636], ["O", 0.905, 0.424, 0.6148], ["O", 0.6761, 0.3932, 0.819], ["O", 0.7951, 0.1191, 0.6175], ["O", 0.4822, 0.8994, 0.7756], ["O", 0.4631, 0.4975, 0.811], ["Si", 0.0657, 0.9567, 0.7455], ["Ga", 0.8331, 0.3969, 0.7047], ["Si", 0.9849, 0.0079, 0.8433], ["O", 0.6756, 0.4896, 0.7692], ["O", 0.7178, 0.2871, 0.7737], ["O", 0.3307, 0.0957, 0.6703], ["O", 0.1755, 0.1256, 0.7432], ["O", 0.6244, 0.8269, 0.8801], ["O", 0.768, 0.0544, 0.6659], ["Ga", 0.2277, 0.4482, 0.6444], ["O", 0.2056, 0.9703, 0.9697], ["Ga", 0.9234, 0.4029, 0.8888], ["O", 0.6498, 0.3447, 0.7157], ["Si", 0.7742, 0.1342, 0.9315], ["Si", 0.5065, 0.6478, 0.9515], ["Ga", 0.2131, 0.2393, 0.9335], ["Si", 0.8392, 0.9097, 0.7888], ["Si", 0.6744, 0.9881, 0.6357], ["O", 0.6386, 0.3446, 0.9644], ["O", 0.8438, 0.6701, 0.961], ["O", 0.2338, 0.3937, 0.7346], ["O", 0.4663, 0.6385, 0.7566], ["Ga", 0.6825, 0.446, 0.8908], ["O", 0.4028, 0.202, 0.6173], ["O", 0.0383, 0.3654, 0.6584], ["O", 0.3493, 0.0102, 0.923], ["Ga", 0.0619, 0.4086, 0.9399], ["O", 0.8641, 0.9044, 0.8215], ["O", 0.8438, 0.2244, 0.7073], ["O", 0.4814, 0.7689, 0.826], ["Ga", 0.94, 0.1981, 0.6771], ["O", 0.4331, 0.2168, 0.8457], ["O", 0.0692, 0.1614, 0.8299], ["O", 0.7362, 0.3213, 0.8723], ["O", 0.4279, 0.3451, 0.7568], ["Ga", 0.2783, 0.0409, 0.8404], ["O", 0.3692, 0.6386, 0.964]]}, "definitions": "The barrier for holes is the channel's valence edge less the insulator's, and that for electrons is the insulator's conduction edge less the channel's. By our own rule, the glass's valence edge passes over one filled level for every 20 anions, which in oxides usually puts it 0.2 to 0.7 eV under the highest, and with nitrogen can put it further. Its conduction edge passes over up to as many empty levels that are spread over fewer than ten atoms.", "run_times": ["r²SCAN and HSE06 on the channel's crystal (4 atoms): 11 s on 16 vCPUs (Intel Xeon).", "melt, quench and vibrations of the glass with PET-MAD, 6 runs (116 atoms): 2,761 to 3,453 s each on 4 vCPUs (AMD EPYC).", "r²SCAN relaxation of the glass in the DFT code, 6 runs (116 atoms): 217 to 787 s each on 16 vCPUs (AMD EPYC, Intel Xeon).", "levels of the glass in the DFT code, once with HSE06 and twice with dielectric-dependent PBE0, 6 runs (116 atoms): 516 to 884 s each on 16 vCPUs (AMD EPYC, Intel Xeon).", "melt and quench of the insulator on the channel with PET-MAD, 10 runs (304 atoms): 851 to 1,774 s each on 16 vCPUs (AMD EPYC, Intel Xeon).", "r²SCAN relaxation of the stack in the DFT code, 10 runs (394 atoms): 406 to 622 s each on 16 vCPUs (AMD EPYC, Intel Xeon)."]}